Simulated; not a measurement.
{"formula": "C5H6N10O", "space_group": "P-1", "property": "band gap under pressure", "method": {"name": "r²SCAN+rVV10, from cells of slightly less and more volume with the shape and atoms relaxed, at 0 K", "program": "dft", "known_error": "In our tests of r²SCAN on nine mostly stiff crystals without moments, the gap's dE/d ln V was on average 1.0 eV from the measured one and its dE/dP 7 meV per GPa, though a soft crystal's error per GPa can be many times that."}, "notes": ["Its molecules, chains or layers are only weakly bound to one another, so the modulus, and any slope per GPa, is rough.", "The remaining notes are on the crystal's structure and ground state.", "In a crystal of molecules, the gap in r²SCAN+rVV10 was typically 35 to 45% narrower than by G₀W₀ in our tests."], "values": {"gap_slope_with_pressure_meV_per_GPa": -61.8, "gap_slope_with_log_volume_eV": 1.22, "least_direct_gap_slope_with_log_volume_eV": 1.2, "hydrostatic_bulk_modulus_GPa": 19.7}, "structure": {"cell": {"a": 6.743, "b": 8.048, "c": 8.45, "alpha": 109.57, "beta": 109.63, "gamma": 92.27}, "sites": [["C", "2i", 0.039, 0.4064, 0.2077], ["C", "2i", 0.0378, 0.8311, 0.3541], ["C", "2i", 0.067, 0.7665, 0.498], ["C", "2i", 0.1616, 0.1583, 0.7723], ["C", "2i", 0.2203, 0.6859, 0.7277], ["H", "2i", 0.2335, 0.4906, 0.1107], ["H", "2i", 0.3385, 0.3687, 0.2411], ["H", "2i", 0.369, 0.2875, 0.7166], ["H", "2i", 0.4772, 0.2411, 0.9059], ["H", "2i", 0.4563, 0.7095, 0.4804], ["H", "2i", 0.4898, 0.087, 0.3616], ["O", "2i", 0.1018, 0.9405, 0.1763], ["N", "2i", 0.0051, 0.666, 0.6794], ["N", "2i", 0.0951, 0.2857, 0.465], ["N", "2i", 0.1192, 0.0897, 0.8808], ["N", "2i", 0.1443, 0.573, 0.9002], ["N", "2i", 0.1948, 0.8921, 0.319], ["N", "2i", 0.2403, 0.4588, 0.2201], ["N", "2i", 0.2628, 0.7519, 0.6114], ["N", "2i", 0.3141, 0.6314, 0.8589], ["N", "2i", 0.3612, 0.2008, 0.7785], ["N", "2i", 0.4667, 0.7801, 0.6089]], "relaxed_in": "r²SCAN+rVV10", "starting_structure": "a measured one from the Crystallography Open Database"}, "ground_state": {"method": "r²SCAN+rVV10", "program": "dft", "energy_above_hull_meV_per_atom": 375, "band_gap_eV": 2.38, "magnetic_order": "none"}, "notes_on_the_results": {"notes": ["With 2% less and more volume (steps of 0.02 in ln V), and the shape and atoms relaxed, the pressure changes by +0.43 and −0.36 GPa, which is a bulk modulus of 19.7 GPa. Each 1% of volume changes a by 0.39%, b by 0.37% and c by 0.20%, and the angles too.", "The r²SCAN+rVV10 gap changes by −24 meV when squeezed and by +24 meV when stretched, so dE/d ln V is 1.22 eV and dE/dP is −61.8 meV per GPa.", "The least direct gap changes by −24 meV when squeezed and by +24 meV when stretched, so its dE/d ln V is 1.20 eV and its dE/dP is −60.6 meV per GPa."]}, "run_times": {"this_property": ["r²SCAN+rVV10 relaxation in a fixed cell, 11 runs (44 atoms, 120 k-points): from 36 s (1 step) to 2.7 min (10 steps) on 16 vCPUs (Intel Xeon), summing to 17 min.", "r²SCAN+rVV10 single point with band energies, 3 runs (44 atoms, 36 k-points, bands at 54 k-points): 16 to 24 s each on 16 vCPUs (Intel Xeon), summing to 62 s.", "Together these used 4.9 vCPU-hours."]}}